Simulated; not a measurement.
{"formula": "CoCO3", "space_group": "R-3c", "property": "band gap and magnetic moments under pressure", "method": {"name": "r²SCAN+U (U = 2.3 eV on Co), from cells of slightly less and more volume with the shape and atoms relaxed, at 0 K", "program": "dft", "known_error": "In our tests of r²SCAN on nine mostly stiff crystals without moments, the gap's dE/d ln V was on average 1.0 eV from the measured one and its dE/dP 7 meV per GPa, though a soft crystal's error per GPa can be many times that, and those tests say nothing of a magnet's slopes."}, "notes": ["The remaining notes are on the crystal's structure and ground state.", "In our tests on oxides, the gap in r²SCAN with a U missed measured ones by 0.5 eV on average, and was about as often too wide as too narrow.", "r²SCAN+U can choose the wrong magnetic order, or give one to a crystal that really has none."], "caution": "Some of these results are doubtful; see the notes after them.", "values": {"gap_slope_with_pressure_meV_per_GPa": null, "gap_slope_with_log_volume_eV": null, "least_direct_gap_slope_with_log_volume_eV": 0.51, "log_moment_slope_with_log_volume": 0.07, "hydrostatic_bulk_modulus_GPa": 128}, "measured": ["The measured bulk modulus is 125 GPa, at room temperature, by x-ray diffraction under pressure (Zhang and Reeder, American Mineralogist, 1999).", "A bulk modulus that is fitted to volumes under pressure depends on how fast the fit lets it rise with pressure, and can be off by several per cent. At room temperature it also tends to lie below its value at 0 K.", "Measured: bulk modulus 125 GPa."], "structure": {"cell": {"a": 4.673, "c": 14.862}, "sites": [["Co", "6b", 0, 0, 0], ["C", "6a", 0, 0, 0.25], ["O", "18e", 0.275, 0, 0.25]], "relaxed_in": "r²SCAN+U (U = 2.3 eV on Co)", "starting_structure": "a measured one from the Crystallography Open Database"}, "ground_state": {"method": "r²SCAN+U", "program": "dft", "energy_above_hull_meV_per_atom": 0, "band_gap_eV": 3.24, "magnetic_order": "antiferromagnetic"}, "notes_on_the_results": {"notes": ["With 2% less and more volume (steps of 0.02 in ln V), and the shape and atoms relaxed, in the same magnetic order, the pressure changes by +2.68 and −2.44 GPa, which is a bulk modulus of 128 GPa. Each 1% of volume changes a by 0.21% and c by 0.58%.", "The r²SCAN+U gap changes by −37 meV when squeezed and by +29 meV when stretched. Those make no single slope. The squeezed side alone gives a dE/d ln V of 1.87 eV and the stretched side 1.46, and neither counts as a result.", "The least direct gap changes by −14 meV when squeezed and by +7 meV when stretched, so its dE/d ln V is 0.51 eV and its dE/dP is −4.0 meV per GPa. The two sides differ, so that slope is rough.", "The integral of the spin density's size, which is 0.58 μB per atom, changes by −0.14% when squeezed and by +0.13% when stretched, so d ln m/d ln V is 0.07.", "A slope of under 1 eV in the volume is within the method's error, so even its sign is unsure."]}, "run_times": {"this_property": ["r²SCAN+U relaxation in a fixed cell, 5 runs (10 atoms, 448 k-points, spin-polarised): from 9 s (2 steps) to 17 s (3 steps) on 16 vCPUs (AMD EPYC), summing to 59 s.", "r²SCAN+U single point with band energies, 3 runs (10 atoms, 448 k-points, bands at 37 k-points, spin-polarised): 8 to 11 s each on 16 vCPUs (AMD EPYC), summing to 27 s.", "Together these used 23 vCPU-minutes."]}}